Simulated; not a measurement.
{"formula": "ReGaSi", "space_group": "P4/nmm", "property": "Bader charges", "method": {"name": "r²SCAN, with Bader's analysis of the density", "program": "our DFT code", "known_error": "In our tests on over 100 crystals, our DFT code's and VASP's mean charges of an element differed by 0.01 e in the median, and by about 0.3 e at most, in perchlorates, where our DFT code's match a calculation with all the electrons."}, "notes": ["A Bader charge is not an oxidation state: in a salt it's usually smaller, and in an alloy it also counts how the atoms share the space.", "Our own script averages the atoms' charges, and gives any maximum of the density on a bond between two like atoms of a non-metal or metalloid to those atoms.", "The values leave out spin–orbit coupling.", "The remaining notes are on the crystal's structure and ground state.", "In an intermetallic compound, boride, carbide or silicide of a transition metal, the gap in r²SCAN can be too wide as well as too narrow."], "values": {"mean_charges_e": {"Re": -0.74, "Ga": 0.27, "Si": 0.47}, "mean_basin_volumes_Å3": {"Re": 17.8, "Ga": 12.3, "Si": 10.7}}, "structure": {"origin_choice": 2, "cell": {"a": 3.189, "c": 8.026}, "sites": [["Re", "2c", 0.25, 0.25, 0.2299], ["Ga", "2c", 0.25, 0.25, 0.5858], ["Si", "2c", 0.25, 0.25, 0.9151]], "relaxed_in": "r²SCAN", "starting_structure": "a calculated one from the Materials Cloud three-dimensional crystals database, as copied in the data set Massive Atomic Diversity"}, "ground_state": {"method": "r²SCAN", "program": "our DFT code", "energy_above_hull_meV_per_atom": 0, "magnetic_order": "none"}, "run_times": {"this_property": ["Our DFT code, r²SCAN single point with Bader charges (6 atoms, 432 k-points): 20 s on 4 vCPUs (AMD EPYC)."]}}